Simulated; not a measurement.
{"formula": "Sc2Rh4InGa", "space_group": "P4/mmm", "property": "phonon-limited electrical resistivity", "method": {"name": "Harmonic phonons and their coupling to the electrons by linear response in r²SCAN, without spin–orbit coupling, and then the Boltzmann equation, whose result our own script scales to the converged plasma energy", "program": "dft", "known_error": "In our tests it gave 0.35 to 1.6 times the measured resistivities of 37 compounds, and typically 0.85 times."}, "notes": ["In and Ga are ordered here on sites with like surroundings, over which a real sample may mix them at random. The resistivity is the ordered model's. Scattering by disorder is left out, and can far outweigh the phonons', so the disordered alloy's may be many times higher.", "The mesh of phonons stands for a supercell 13 Å wide. The electrons' smearing of 0.4 eV, with which the phonons were calculated, can hide a weak charge-density wave. For the sums over the Fermi surface, the phonons and their coupling were interpolated onto a much denser mesh.", "The resistivity that is given without an axis is the inverse of the conductivity's mean over directions, the mean free path is a mean too, and the plasma energy a root mean square.", "In our tests on 20 superconductors, λ in r²SCAN was typically 1.5 times the value inferred from experiment."], "structure": {"cell": {"a": 4.441, "c": 6.308}, "sites": [["Sc", "1a", 0, 0, 0], ["Sc", "1d", 0.5, 0.5, 0.5], ["Rh", "4i", 0, 0.5, 0.2405], ["In", "1b", 0, 0, 0.5], ["Ga", "1c", 0.5, 0.5, 0]], "relaxed_in": "r²SCAN", "starting_structure": "a calculated one from the Open Quantum Materials Database"}, "values": {"resistivity_300K_microohm_cm": 9.2, "resistivity_by_axis_300K_microohm_cm": {"a": 9.4, "c": 8.8}, "resistivity_rise_300K_percent_per_K": 0.37, "resistivity_77K_microohm_cm": 1.3, "resistivity_of_8nm_wire_along_best_of_three_axes_300K_microohm_cm": 39, "current_weighted_mean_free_path_300K_nm": 41, "drude_lifetime_300K_fs": 59, "electronic_thermal_conductivity_by_wiedemann_franz_300K_W_per_m_K": 80, "plasma_energy_eV": 3.0, "plasma_energy_by_axis_eV": {"a": 3.0, "c": 3.0}, "root_mean_square_fermi_speed_1e6_m_per_s": 0.61, "states_of_both_spins_at_fermi_level_per_eV_per_atom": 0.14, "electron_phonon_coupling_lambda": 0.07, "transport_electron_phonon_coupling": 0.07, "phonon_energy_below_which_half_of_the_transport_coupling_lies_meV": 18, "phonon_energy_below_which_half_of_the_resistivity_at_77K_lies_meV": 16}, "ground_state": {"method": "r²SCAN", "program": "dft", "energy_above_hull_meV_per_atom": 10, "magnetic_order": "none"}, "notes_on_the_results": {"notes": ["In μΩ cm, the resistivity is 1207 times the transport coupling, λ_tr, over the square of the plasma energy in eV, times 0.95 for how fully 300 K excites the phonons, and times 0.99 for the rest: the current favours the states that scatter least, and the bands change within kT of the Fermi level. The rise with temperature and the value at 77 K are by Ziman's formula, which at 77 K lay 10 to 80% above the full Boltzmann equation in our tests.", "The wire is a square one along a, the best of three directions at right angles, whose walls scatter every electron diffusely. Wires in other directions may differ: in our two tests on cubic metals, they gave up to 7% more in NiAl, and about twice as much in ReO₃.", "The mean free path isn't scaled to the converged plasma energy, and its convergence with the mesh for the Fermi surface wasn't checked. With an eighth of the points on the mesh for the Fermi surface, the resistivity comes out 2% lower, and the wire's differs by under 1%. The full mesh's density of states is within 3% of the converged one. The phonons' own mesh wasn't refined. At q = (0.5, 0, 0), q = (0.5, 0, 0.5), q = (0.5, 0.5, 0) and q = (0.5, 0.5, 0.5) in the reciprocal axes of the cell that is given, where a distortion would double the primitive cell, the phonons are merely interpolated, so an instability there could be missed."]}, "run_times": {"this_property": ["r²SCAN single point, 2 runs (8 atoms): 17 s (72 k-points) and 43 s (720 k-points) on 4 vCPUs (Intel Xeon).", "r²SCAN relaxation (8 atoms, 294 k-points, 3 steps): 38 s on 4 vCPUs (Intel Xeon).", "r²SCAN DFPT electron–phonon coupling with its ground state, Boltzmann resistivity and Eliashberg equations (8 atoms, 486 k-points, 18-point q-mesh, 9,216-point fine k- and q-mesh): 11 min on 60 vCPUs (Intel Xeon).", "Together these used 11 vCPU-hours."]}}